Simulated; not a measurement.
{"material": "PtO₂ on HfS₃", "family": "stacked monolayers of unlike semiconductors", "design": {"first": "HfS3", "second": "PtO2"}, "what": "The band offsets of one monolayer on another. The barrier for an electron is the second sheet's conduction edge less the first's, and for a hole the first's valence edge less the second's. Where a sheet's two faces are of different elements, the one named last faces the other sheet. A polar sheet's free structure may be given either way up. No sheet's stability was tested. Structures are Cartesian, in Å.", "method": "Each free sheet is relaxed in r²SCAN+rVV10 within its structure type, after a rough relaxation in PBEsol. Its band edges against the vacuum are HSE06's, with r²SCAN's shift by spin–orbit coupling. A slightly strained common cell, relaxed in r²SCAN+rVV10, adds the dipole that joining makes. It stands for a twisted or incommensurate stack, on which the spacing and binding depend. The sheets' mixing of states and screening of each other are left out, as are excitons, and an alloy is one ordered cell. All is in VASP, without spin polarisation.", "check_against_measurements": {"summary": "No barrier for electrons was scored against a measurement in this family. Five between dichalcogenides of Mo, W or Pt were missed by 0.07 eV on average (Baranowski 2017, Li 2021, Catanzaro 2023, Zhao 2024, Zhang 2025). The one that was found for another sheet, from MoS₂ into BN, is converted from two measurements for holes that disagree (Xing 2020, Huberich 2026), and the calculation is 1.3 eV under their mean. The barrier for holes failed its check, mostly through doubtful measurements that it missed by up to 2.8 eV, as from WSe₂ into SnS₂ (Zribi 2019). It was 0.4 to 0.5 eV too small into BN from three dichalcogenides (Ulstrup 2019, Sushko 2020, Magorrian 2022), and 0.4 too large from MoSe₂ into PbI₂ (Xiao 2020). From WS₂ into GaS it is 0.97 eV, against 0.58 for stoichiometric GaS and 0.92 for a sulphur-poor film (Lu 2021). The least change below is a guess from those misses. No binding energy was checked.", "properties": {"barrier for electrons": {"bar": "unchecked", "least_change_taken_as_resolved": "0.6 eV"}}, "failed": {"barrier for holes": "an error in a change of 1.12 eV, against a bar of 0.35 and 1.07 for predicting no change, mostly through three doubtful measurements among nine"}}, "caution": "Some of these results are doubtful; see the notes after them.", "first": {"name": "HfS3", "formula": "HfS3", "structure_type": "chains of trigonal prisms, like ZrSe₃", "edges_against_the_facing_vacuum_eV": {"r2SCAN": {"valence": -6.212, "conduction": -4.74}, "HSE06": {"valence": -6.55, "conduction": -4.603}, "HSE06_with_spin_orbit_shift": {"valence": -6.542, "conduction": -4.604}}, "edges_in_this_cell's_zone": ["0.25 Å⁻¹ from Γ", "Γ"], "gap_eV": 1.937, "least_direct_gap_eV": 1.941, "vacuum_rise_from_far_to_facing_side_eV": 0.0, "before_relaxing": {"symbols": ["Hf", "Hf", "S", "S", "S", "S", "S", "S"], "cell": [[3.627681, 0.0, 0.0], [0.0, 5.182528, 0.0], [0.0, 0.0, 19.890601]], "positions": [[2.720761, 0.718521, 11.319666], [0.90692, 3.279243, 8.570935], [0.90692, 4.841576, 12.849191], [0.90692, 0.702165, 9.474437], [2.720761, 3.295599, 10.416165], [0.90692, 1.742153, 12.890601], [2.720761, 2.255611, 7.0], [2.720761, 4.338716, 7.041411]]}, "relaxed": {"symbols": ["Hf", "Hf", "S", "S", "S", "S", "S", "S"], "cell": [[3.589597, 0.0, 0.0], [0.0, 5.108571, 0.0], [0.0, 0.0, 19.871308]], "positions": [[2.692198, 0.693097, 11.312253], [0.897399, 3.247617, 8.559054], [0.897399, 4.76112, 12.862485], [0.897399, 0.693672, 9.459936], [2.692198, 3.247043, 10.411372], [0.897399, 1.72512, 12.871308], [2.692198, 2.215595, 7.0], [2.692198, 4.288166, 7.008822]]}}, "second": {"name": "PtO2", "formula": "PtO2", "structure_type": "octahedra, like CdI₂", "edges_against_the_facing_vacuum_eV": {"r2SCAN": {"valence": -7.327, "conduction": -5.218}, "HSE06": {"valence": -8.311, "conduction": -4.88}, "HSE06_with_spin_orbit_shift": {"valence": -8.285, "conduction": -4.856}}, "edges_in_this_cell's_zone": ["0.32 Å⁻¹ from Γ", "0.78 Å⁻¹ from Γ"], "gap_eV": 3.429, "least_direct_gap_eV": 3.854, "vacuum_rise_from_far_to_facing_side_eV": -0.0, "before_relaxing": {"symbols": ["O", "Pt", "O"], "cell": [[2.8886, 0.0, 0.0], [-1.4443, 2.501601, 0.0], [0.0, 0.0, 16.279529]], "positions": [[-0.0, 1.667734, 7.0], [0.0, 0.0, 8.139765], [1.4443, 0.833867, 9.279529]]}, "relaxed": {"symbols": ["O", "Pt", "O"], "cell": [[3.117202, 0.0, 0.0], [-1.558601, 2.699576, 0.0], [0.0, 0.0, 15.896351]], "positions": [[-0.0, 1.799717, 7.0], [-0.0, 0.0, 7.948176], [1.558601, 0.899859, 8.896351]]}}, "alignment": "type II, with electrons in PtO₂ and holes in HfS₃, 1.85 eV apart", "barriers_from_first_into_second_eV": {"electron": -0.086, "hole": 1.578}, "stack": {"principal_strains": [[0.0313, 0.0188], [-0.0178, -0.0286]], "spacing_A": 3.004, "rigid_binding_meV_per_A2": 16.56, "rise_of_second_sheet_by_the_dipole_eV": 0.165, "before_relaxing": {"symbols": ["Hf", "Hf", "S", "S", "S", "S", "S", "S", "Hf", "Hf", "S", "S", "S", "S", "S", "S", "Hf", "Hf", "S", "S", "S", "S", "S", "S", "Hf", "Hf", "S", "S", "S", "S", "S", "S", "Hf", "Hf", "S", "S", "S", "S", "S", "S", "O", "Pt", "O", "O", "Pt", "O", "O", "Pt", "O", "O", "Pt", "O", "O", "Pt", "O", "O", "Pt", "O", "O", "Pt", "O", "O", "Pt", "O", "O", "Pt", "O", "O", "Pt", "O", "O", "Pt", "O", "O", "Pt", "O"], "cell": [[9.085451, 0.0, 0.0], [3.058485, 10.603935, 0.0], [0.0, 0.0, 24.818659]], "positions": [[6.424076, 7.377483, 11.312253], [6.414937, 4.196107, 8.559054], [5.514141, 2.939467, 12.862485], [7.934976, 6.316611, 9.459936], [4.904036, 5.256978, 10.411372], [7.321086, 5.460215, 12.871308], [5.517926, 6.113374, 7.0], [4.284388, 4.392548, 7.008822], [3.383592, 3.135909, 11.312253], [6.432937, 10.558468, 8.559054], [5.532141, 9.301828, 12.862485], [4.894492, 2.075038, 9.459936], [1.863552, 1.015404, 10.411372], [4.280602, 1.218641, 12.871308], [2.477442, 1.8718, 7.0], [1.243904, 0.150974, 7.008822], [3.401593, 9.49827, 11.312253], [3.392453, 6.316894, 8.559054], [2.491657, 5.060254, 12.862485], [4.912493, 8.437398, 9.459936], [10.967004, 7.377765, 10.411372], [4.298603, 7.581002, 12.871308], [2.495443, 8.234161, 7.0], [10.347356, 6.513335, 7.008822], [9.44656, 5.256696, 11.312253], [9.43742, 2.07532, 8.559054], [8.536624, 0.81868, 12.862485], [1.872009, 4.195825, 9.459936], [7.92652, 3.136191, 10.411372], [1.258118, 3.339428, 12.871308], [8.54041, 3.992587, 7.0], [7.306871, 2.271761, 7.008822], [6.406076, 1.015122, 11.312253], [9.455421, 8.437681, 8.559054], [8.554625, 7.181041, 12.862485], [10.97546, 10.558185, 9.459936], [7.94452, 9.498552, 10.411372], [10.36157, 9.701789, 12.871308], [8.558411, 10.354948, 7.0], [7.324872, 8.634122, 7.008822], [6.386968, 7.23929, 17.818659], [4.875226, 8.122951, 16.870483], [4.870227, 6.355628, 15.922308], [9.415452, 7.23929, 17.818659], [7.90371, 8.122951, 16.870483], [7.89871, 6.355628, 15.922308], [3.358484, 7.23929, 17.818659], [10.932194, 8.122951, 16.870483], [10.927194, 6.355628, 15.922308], [4.865226, 4.588306, 17.818659], [3.353484, 5.471967, 16.870483], [3.348484, 3.704645, 15.922308], [7.89371, 4.588306, 17.818659], [6.381968, 5.471967, 16.870483], [6.376968, 3.704645, 15.922308], [1.836742, 4.588306, 17.818659], [9.410452, 5.471967, 16.870483], [9.405452, 3.704645, 15.922308], [3.343484, 1.937323, 17.818659], [1.831742, 2.820984, 16.870483], [1.826742, 1.053661, 15.922308], [6.371967, 1.937323, 17.818659], [4.860226, 2.820984, 16.870483], [4.855226, 1.053661, 15.922308], [9.400451, 1.937323, 17.818659], [7.88871, 2.820984, 16.870483], [7.88371, 1.053661, 15.922308], [4.880226, 9.890274, 17.818659], [0.31, 0.17, 16.870483], [3.363485, 9.006612, 15.922308], [7.90871, 9.890274, 17.818659], [3.338484, 0.17, 16.870483], [6.391969, 9.006612, 15.922308], [10.937194, 9.890274, 17.818659], [6.366968, 0.17, 16.870483], [9.420452, 9.006612, 15.922308]]}, "relaxed": {"symbols": ["Hf", "Hf", "S", "S", "S", "S", "S", "S", "Hf", "Hf", "S", "S", "S", "S", "S", "S", "Hf", "Hf", "S", "S", "S", "S", "S", "S", "Hf", "Hf", "S", "S", "S", "S", "S", "S", "Hf", "Hf", "S", "S", "S", "S", "S", "S", "O", "Pt", "O", "O", "Pt", "O", "O", "Pt", "O", "O", "Pt", "O", "O", "Pt", "O", "O", "Pt", "O", "O", "Pt", "O", "O", "Pt", "O", "O", "Pt", "O", "O", "Pt", "O", "O", "Pt", "O", "O", "Pt", "O"], "cell": [[9.085451, 0.0, 0.0], [3.058485, 10.603935, 0.0], [0.0, 0.0, 24.774977]], "positions": [[6.422846, 7.378821, 11.246675], [6.414426, 4.193556, 8.528849], [5.491325, 2.908791, 12.78115], [7.931427, 6.317924, 9.423592], [4.906652, 5.256436, 10.352937], [7.341029, 5.473288, 12.776098], [5.500671, 6.09812, 7.001141], [4.301513, 4.407049, 7.001972], [3.386636, 3.138862, 11.237943], [6.43348, 10.557593, 8.53091], [5.500891, 9.294678, 12.759776], [4.897756, 2.076176, 9.418749], [1.863618, 1.01476, 10.348335], [4.281212, 1.227361, 12.74493], [2.461181, 1.857191, 7.00212], [1.263939, 0.165959, 7.00593], [3.399929, 9.496403, 11.236033], [3.3915, 6.314081, 8.530717], [2.473799, 5.043058, 12.772514], [4.91496, 8.437056, 9.418904], [10.965672, 7.3769, 10.353344], [4.310021, 7.597551, 12.774533], [2.478408, 8.217673, 7.002036], [10.363447, 6.528112, 7.006111], [9.447772, 5.256856, 11.245778], [9.436138, 2.072874, 8.529955], [8.535146, 0.805608, 12.745177], [1.868663, 4.196174, 9.422907], [7.926841, 3.137047, 10.352654], [1.286736, 3.345006, 12.764942], [8.52387, 3.976794, 7.0], [7.324712, 2.286234, 7.00421], [6.407437, 1.015213, 11.241341], [9.454368, 8.435858, 8.530943], [8.535152, 7.167138, 12.772455], [10.973521, 10.558266, 9.417609], [7.945507, 9.49755, 10.354372], [10.383826, 9.727977, 12.782267], [8.54323, 10.339453, 7.001528], [7.342591, 8.649706, 7.007547], [6.380415, 7.234894, 17.772267], [4.874366, 8.122586, 16.759635], [4.875447, 6.358576, 15.765842], [9.426087, 7.234292, 17.77202], [7.903343, 8.123478, 16.781855], [7.895835, 6.364932, 15.787267], [3.360737, 7.229954, 17.754679], [10.932368, 8.124569, 16.762637], [1.834077, 6.365272, 15.762997], [4.859813, 4.582995, 17.763291], [3.352334, 5.471648, 16.755639], [3.350208, 3.707253, 15.759899], [7.89886, 4.581748, 17.774805], [6.381761, 5.473004, 16.777234], [6.378676, 3.715107, 15.779404], [1.843586, 4.579657, 17.759169], [9.411391, 5.473841, 16.773351], [9.397277, 3.716607, 15.771375], [3.341447, 1.929314, 17.758711], [1.831281, 2.82088, 16.758108], [1.825455, 1.060802, 15.75725], [6.373252, 1.934514, 17.774977], [4.860636, 2.822272, 16.769705], [4.862865, 1.060521, 15.779551], [9.407704, 1.929246, 17.762619], [7.888487, 2.823192, 16.775135], [7.872927, 1.062582, 15.777983], [4.881687, 9.883359, 17.755135], [0.310256, 0.171089, 16.760412], [3.360754, 9.016657, 15.757736], [7.904338, 9.886086, 17.773376], [3.338067, 0.170264, 16.761765], [6.398442, 9.00826, 15.772784], [10.947232, 9.881638, 17.767386], [6.366737, 0.17058, 16.781761], [9.411264, 9.01595, 15.780122]]}}, "notes_on_the_results": {"warnings": ["One barrier is too near zero for this method to settle the type of alignment."]}, "run_times": ["r²SCAN+rVV10 relaxation of a free sheet in VASP, on 9×6 k-points (8 atoms): 1,474 s on 16 vCPUs (AMD EPYC).", "r²SCAN and HSE06 bands of a free sheet in VASP, on 14×10 k-points (8 atoms): 429 s on 60 vCPUs (Intel Xeon).", "r²SCAN bands of a free sheet with spin–orbit coupling in VASP, on 14×10 k-points (8 atoms): 334 s on 60 vCPUs (AMD EPYC).", "r²SCAN+rVV10 relaxation of a free sheet in VASP, on 10×10 k-points (3 atoms): 198 s on 16 vCPUs (Intel Xeon).", "r²SCAN and HSE06 bands of a free sheet in VASP, on 18×18 k-points (3 atoms): 1,170 s on 16 vCPUs (Intel Xeon).", "r²SCAN bands of a free sheet with spin–orbit coupling in VASP, on 36×36 k-points (3 atoms): 589 s on 16 vCPUs (AMD EPYC).", "r²SCAN+rVV10 search for the stack's spacing in VASP, on 3×2 k-points (76 atoms): 1,832 s on 16 vCPUs (AMD EPYC).", "r²SCAN+rVV10 relaxation of the stack in VASP, on 3×2 k-points (76 atoms): 2,581 s on 16 vCPUs (AMD EPYC).", "r²SCAN+rVV10 energy and dipole of the stack in VASP, on 3×2 k-points (76 atoms): 954 s on 16 vCPUs (AMD EPYC).", "r²SCAN+rVV10 energy and dipole of the stack's lower sheet in VASP, on 3×2 k-points (40 atoms): 495 s on 16 vCPUs (AMD EPYC).", "r²SCAN+rVV10 energy and dipole of the stack's upper sheet in VASP, on 3×2 k-points (36 atoms): 455 s on 16 vCPUs (AMD EPYC)."]}